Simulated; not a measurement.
{"formula": "BaPdSnBi", "space_group": "Cmcm", "property": "relaxed structure and formation energy", "method": {"name": "r²SCAN+rVV10", "program": "dft"}, "notes": ["A learned potential took the relaxation's first steps, and DFT finished it. No distortion of lower symmetry was looked for, except any that an order of spins or orbitals brings, so the crystal may be unstable against one.", "The hull is built from a list of measured and predicted phases of these elements, in the same method. Most of those were relaxed by a learned potential and then loosely by DFT, which in a few left the potential's cell as it was.", "In our tests the cohesive energies of 22 transition metals missed by 0.4 eV per atom on average, and a compound carries its elements' errors in proportion.", "Without spin–orbit coupling, which lowers free atoms of Tl, Pb, Bi and Po, the cohesive energy is too high.", "The states at the Fermi level are averaged over about 0.1 eV.", "Our list of phases has no other structure of this formula, so none was compared."], "values": {"formation_energy_eV_per_atom": -0.798, "energy_above_hull_meV_per_atom": 21, "cohesive_energy_eV_per_atom": 3.97, "band_gap_eV": 0.0, "states_at_fermi_level_per_eV_per_atom": 0.37, "unenhanced_sommerfeld_coefficient_mJ_per_K2_per_mol_of_atoms": 0.88, "density_g_per_cm3": 8.18, "volume_Å3_per_atom": 28.99, "magnetic_order": "none", "formation_energy_with_spin_orbit_eV_per_atom": -0.799, "band_gap_with_spin_orbit_eV": 0.0, "states_at_fermi_level_with_spin_orbit_per_eV_per_atom": 0.38, "dimensions_of_bonding": 3, "is_polar": false, "nearest_neighbours_Å": {"Pd–Sn": 2.7, "Pd–Bi": 2.73, "Ba–Bi": 3.63}, "neighbours": {"Ba": "6 Bi (4 at 3.63 and 2 at 3.91 Å), 4 Sn (2 at 3.69 and 2 at 3.72 Å) and 4 Pd at 3.81 Å", "Pd": "4 Sn (2 at 2.70 and 2 at 2.71 Å), 1 Bi at 2.73 Å and 4 Ba at 3.81 Å", "Sn": "4 Pd (2 at 2.70 and 2 at 2.71 Å), 4 Sn at 3.45 Å and 4 Ba (2 at 3.69 and 2 at 3.72 Å)", "Bi": "1 Pd at 2.73 Å, 2 Bi at 3.11 Å and 6 Ba (4 at 3.63 and 2 at 3.91 Å)"}, "lowest_mixture_of_other_formulas": [{"formula": "PdSn", "space_group": "Pnma", "share_of_atoms": 0.5, "formation_energy_eV_per_atom": -0.533, "structure_is_from": "the Materials Project"}, {"formula": "Ba11Bi10", "space_group": "Immm", "share_of_atoms": 0.404, "formation_energy_eV_per_atom": -1.142, "structure_is_by_analogy": true}, {"formula": "Ba2Bi3", "space_group": "Immm", "share_of_atoms": 0.096, "formation_energy_eV_per_atom": -0.952, "structure_is_from": "the Materials Project"}], "energy_above_that_mixture_meV_per_atom": 21}, "structure": {"cell": {"a": 4.879, "b": 19.479, "c": 4.88}, "sites": [["Ba", "4c", 0, 0.1069, 0.25], ["Pd", "4c", 0, 0.3099, 0.25], ["Sn", "4c", 0, 0.7489, 0.25], ["Bi", "4c", 0, 0.4503, 0.25]], "relaxed_in": "r²SCAN+rVV10", "before_relaxation": {"source": "a calculated one from the Open Quantum Materials Database", "space_group": "Cmcm", "cell": {"a": 4.906, "b": 19.684, "c": 4.979}, "sites": [["Ba", "4c", 0, 0.1085, 0.25], ["Pd", "4c", 0, 0.3114, 0.25], ["Sn", "4c", 0, 0.7477, 0.25], ["Bi", "4c", 0, 0.4518, 0.25]]}}, "notes_on_the_results": {"notes": ["The values with spin–orbit coupling rest on a further run, with no atom moved. All the others leave it out. The coupling's change in the states at the Fermi level is only rough, above all near a band's edge, since its tetrahedra aren't corrected for the bands' curvature.", "The formation energy is relative to bcc Ba, fcc Pd (ferromagnetic in r²SCAN+rVV10, unlike the real metal; the moments lower that metal by about 10 meV per Pd atom), grey Sn and rhombohedral Bi.", "No lower state came from starting with parallel or opposed spins."], "on_the_method": {"known_error": "On compounds with a large volume per atom in our tests, it missed measured formation enthalpies by 0.06 eV per atom and volumes by 1.7% on average. Its competing phases and elements may have used any of our builds. Put on one zero, their energies agreed within 0.13 meV per atom in nine of ten, but about one magnetic run in fifty ended in another state."}}, "run_times": {"relaxation_and_ground_state": ["The learned potential PET-MAD, first guess at the structure, which DFT may not use (8 atoms): 10 s on 4 vCPUs (AMD EPYC).", "r²SCAN+rVV10 single point, 5 runs (8 atoms): from 12 s (200 k-points, light settings) to 14 s (48 k-points, spin-polarised) on 4 vCPUs (AMD EPYC), summing to 65 s.", "r²SCAN+rVV10 single point, 8 runs: from 7 s (8 atoms, 189 k-points, spin-polarised, light settings) to 16 s (16 atoms, 96 k-points, spin-polarised, light settings) on 16 vCPUs (AMD EPYC), summing to 91 s.", "r²SCAN+rVV10 relaxation (8 atoms, 160 k-points, 5 steps): 12 s on 16 vCPUs (AMD EPYC).", "r²SCAN+rVV10 single point with band energies (8 atoms, 216 k-points, bands at 202 k-points): 11 s on 16 vCPUs (AMD EPYC).", "r²SCAN+rVV10 single point with density of states (8 atoms, 72 k-points, 576-point k-mesh for the density of states): 12 s on 16 vCPUs (AMD EPYC).", "r²SCAN+rVV10+SOC single point with density of states (8 atoms, 72 k-points, 576-point k-mesh for the density of states): 24 s on 16 vCPUs (AMD EPYC).", "Together these used 45 vCPU-minutes."]}}